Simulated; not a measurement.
{"series": "CH3C(CH3)NCHCH*, on the clean faces of conductors", "what_changes": "the face", "about": "These values are gathered from the members' own records, and the series may have further members that aren't given here. A pair of members is compared in the methods that have both. The methods disagree on it if two put it in opposite orders, each by more than any stated margin, and it's otherwise too close to tell if one is within that margin. Signs are counted likewise. A percentage is null where the mean size is within the margin. Agreement between methods doesn't show that they're right.", "quantities": [{"quantity": "the energy of 5 CH4(g) + NH3(g) → CH3C(CH3)NCHCH* + 7.5 H2(g), in eV", "methods_and_checks": ["Plane-wave PAW DFT. rev-vdW-DF2 made the structures and vibrations, from starts that learned potentials proposed, and r²SCAN+rVV10, optB88-vdW and RPBE are single points on those structures. optB88-vdW is close kin to rev-vdW-DF2, so their agreement shows little, and RPBE has no dispersion, so it binds large fragments too weakly. A star marks what is adsorbed. Each fragment is alone in its cell on a clean face, where a film that grows is crowded and rough. Energies are electronic, with no zero-point energy unless they say so. Against 9 binding energies of H, O and small molecules on Ru, Rh and Ir, derived from measurements, the mean absolute error was 0.33 eV (29% of the mean size) in rev-vdW-DF2, 0.49 (43%) in r²SCAN+rVV10, 0.33 (29%) in optB88-vdW and 0.29 (25%) in RPBE. In rev-vdW-DF2, all of them were too strong. RPBE's error is mostly that of NH₃ and two alkanes, which it binds too weakly or not at all. In rev-vdW-DF2, 7 differences between them of over 0.2 eV (0.61 on average) were 25% off, and 100% had the right sign. So rev-vdW-DF2 missed our pass mark (0.2 eV and 25%, with differences under 50% off and 85% right in sign). Trends between faces are barely tested. No measured case had a halogen, a precursor or a large ligand, or was on Mo or a compound."], "members": [{"member": "NiAl(100)", "rev-vdW-DF2": 3.27, "r²SCAN+rVV10": 3.85, "optB88-vdW": 3.09, "RPBE": 5.02}, {"member": "NiSi₂(111)", "rev-vdW-DF2": 4.83, "r²SCAN+rVV10": 5.35, "optB88-vdW": 4.73, "RPBE": 6.98}, {"member": "Ni₂Al₃(10-11)", "rev-vdW-DF2": 3.71, "r²SCAN+rVV10": 4.37, "optB88-vdW": 3.53, "RPBE": 5.56}], "agreement": {"margin": 0.05, "all methods but RPBE": {"on_each_member's_sign": {"agree": 3, "disagree": 0}, "on_each_pair's_order": {"agree": 3, "disagree": 0}}, "all methods": {"on_each_member's_sign": {"agree": 3, "disagree": 0}, "on_each_pair's_order": {"agree": 3, "disagree": 0}}, "r²SCAN+rVV10 against rev-vdW-DF2": {"on_each_member's_sign": {"agree": 3, "disagree": 0}, "on_each_pair's_order": {"agree": 3, "disagree": 0}, "mean_difference": 0.587, "mean_absolute_difference_as_percent_of_the_mean_size": 14.9, "mean_absolute_difference_in_changes_between_members_as_percent_of_their_mean_size": 9.0}, "optB88-vdW against rev-vdW-DF2": {"on_each_member's_sign": {"agree": 3, "disagree": 0}, "on_each_pair's_order": {"agree": 3, "disagree": 0}, "mean_difference": -0.153, "mean_absolute_difference_as_percent_of_the_mean_size": 3.9, "mean_absolute_difference_in_changes_between_members_as_percent_of_their_mean_size": 5.1}, "RPBE against rev-vdW-DF2": {"on_each_member's_sign": {"agree": 3, "disagree": 0}, "on_each_pair's_order": {"agree": 3, "disagree": 0}, "mean_difference": 1.92, "mean_absolute_difference_as_percent_of_the_mean_size": 48.7, "mean_absolute_difference_in_changes_between_members_as_percent_of_their_mean_size": 25.6}}}]}